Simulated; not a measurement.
{"formula": "Ca3MgRh", "space_group": "C2/m", "property": "Bader charges", "method": {"name": "r²SCAN, with Bader's analysis of the density", "program": "our DFT code", "known_error": "In our tests on over 100 crystals, our DFT code's and VASP's mean charges of an element differed by 0.01 e in the median, and by about 0.3 e at most, in perchlorates, where our DFT code's match a calculation with all the electrons."}, "notes": ["A Bader charge is not an oxidation state: in a salt it's usually smaller, and in an alloy it also counts how the atoms share the space.", "Our own script averages the atoms' charges, and gives any maximum of the density on a bond between two like atoms of a non-metal or metalloid to those atoms.", "Electrons between the atoms, as in an electride, count as an atom's unless the density has a maximum there."], "values": {"mean_charges_e": {"Ca": 1.18, "Mg": -0.47, "Rh": -3.05}, "mean_basin_volumes_Å3": {"Ca": 18.5, "Mg": 36.7, "Rh": 52.3}}, "structure": {"cell": {"a": 12.653, "b": 5.188, "c": 8.836, "beta": 95.22}, "sites": [["Ca", "4i", 0.1121, 0, 0.3627], ["Ca", "4i", 0.1517, 0, 0.9132], ["Ca", "4i", 0.366, 0, 0.3664], ["Mg", "4i", 0.4211, 0, 0.8624], ["Rh", "4i", 0.2635, 0, 0.6452]], "relaxed_in": "r²SCAN", "starting_structure": "a calculated one from the Alexandria database"}, "ground_state": {"method": "r²SCAN", "program": "our DFT code", "energy_above_hull_meV_per_atom": 77, "magnetic_order": "none"}, "run_times": {"this_property": ["Our DFT code, r²SCAN single point with Bader charges (10 atoms, 300 k-points): 14 s on 16 vCPUs (AMD EPYC)."]}}